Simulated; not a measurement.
{"formula": "Y6PTe3S2", "space_group": "C2/m", "property": "orbital make-up of the electronic states", "method": {"name": "r²SCAN+rVV10, with Löwdin's projections of the states", "program": "our DFT code", "known_error": "In our tests on 61 crystals, our DFT code and VASP agreed within 0.05 eV on a centre and 1 point on a share nine times in ten, but another choice of orbitals often changes a share by 10 to 60% of itself, and typically moves a centre by 0.1 eV, or by 0.3 for an early metal's d and 0.7 for a metal's p."}, "notes": ["Our DFT code projects the states on free atoms' orbitals, made orthogonal by Löwdin's method, and our own script averages over energy, so counts and shares are approximate.", "A shell's centre is the mean energy of the middle 80% of its filled states, over all its element's atoms, and its marks are the means around their 10% and 90% points. Its count includes its share of the bonds, so a formally empty shell has one too.", "Energies are from the Fermi level, and states are counted down to −17 eV. A shell may have gaps between its marks, so its centre is a mean and needn't be a level. Weight in a distant band can pull a mark far out, and the centre too.", "Densities of states are of both spins, and are converged to about 5%, except beside narrow peaks and in dips. Those at the Fermi level are averaged over about 0.1 eV, so beside a steep edge they take in its tail.", "The rest of the states lies in shells that aren't named, such as most elements' outer s, or in no orbital, as between the atoms. Most metals' empty p shells aren't projected on, so their neighbours' counts and shares take in part of that weight.", "The d shell of Y is wide enough to take in part of the neighbours' states, so its weight in the filled states and at the Fermi level can be too high.", "These states are calculated without spin–orbit coupling, which would split Te 5p."], "values": {"filled_shells": {"Y 4d": {"electrons_per_atom": 2.2, "centre_eV": null, "lower_mark_eV": null, "upper_mark_eV": -0.4}, "P 3p": {"electrons_per_atom": 3.9, "centre_eV": -3.63, "lower_mark_eV": -4.8, "upper_mark_eV": -2.9}, "Te 5s": {"electrons_per_atom": 1.6, "centre_eV": -12.42, "lower_mark_eV": -12.8, "upper_mark_eV": -11.8}, "Te 5p": {"electrons_per_atom": 4.6, "centre_eV": -4.0, "lower_mark_eV": -5.5, "upper_mark_eV": -2.7}, "S 3p": {"electrons_per_atom": 4.6, "centre_eV": -5.51, "lower_mark_eV": -6.2, "upper_mark_eV": -4.3}}, "states_at_the_fermi_level_per_eV_per_atom": 0.3, "mean_states_per_eV_per_atom_in_ranges_from_the_fermi_level": {"−1.5 to 0 eV": 0.27, "−0.3 to 0 eV": 0.36, "0 to 0.3 eV": 0.24, "0 to 1.5 eV": 0.51}, "shares_at_the_fermi_level_percent": {"Y 4d": 84, "Te 5p": 6, "S 3p": 2, "P 3p": 1, "the rest": 7}, "states_at_the_fermi_level_per_eV_per_atom_of_its_element": {"Y 4d": 0.5, "P 3p": 0.049, "Te 5s": 0.005, "Te 5p": 0.066, "S 3p": 0.037}}, "structure": {"cell": {"a": 7.06, "b": 12.226, "c": 7.359, "beta": 108.64}, "sites": [["Y", "4i", 0.2607, 0, 0.7936], ["Y", "8j", 0.2333, 0.1649, 0.2057], ["P", "2a", 0, 0, 0], ["Te", "2d", 0, 0.5, 0.5], ["Te", "4h", 0, 0.1676, 0.5], ["S", "4g", 0, 0.3336, 0]], "relaxed_in": "r²SCAN+rVV10", "starting_structure": "a calculated one from the Alexandria database"}, "ground_state": {"method": "r²SCAN+rVV10", "program": "our DFT code", "energy_above_hull_meV_per_atom": 19, "magnetic_order": "none"}, "notes_on_the_results": {"notes": ["Part of Y 4d lies far down, among the s bands, which pull its lower mark down to −9.6 eV, and can pull its centre too, which comes out at −3.48 eV, so neither is given as a value.", "Within 1.5 eV of the Fermi level the density of states, per eV and atom and averaged over about 0.1 eV, is highest (0.89) at the upper end of that range. Within 1.5 eV of the Fermi level it is lowest (0.064) at the lower end of that range."]}, "run_times": {"this_property": ["Our DFT code, r²SCAN+rVV10 single point with density of states (12 atoms, 180 k-points, 1,210-point k-mesh for the density of states): 67 s on 16 vCPUs (AMD EPYC)."]}}